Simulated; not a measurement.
{"formula": "C9H18N2O4", "space_group": "P2_1", "property": "relaxed structure and formation energy", "method": {"name": "r²SCAN+rVV10", "program": "dft", "known_error": "On molecular and organic crystals with hydrogen in our tests, none with a Hubbard U, it put 14 formation energies 0.1 eV per atom below their measured enthalpies, and made volumes 5% too small, on average. Its competing phases and elements may have used any of our builds. Put on one zero, their energies agreed within 0.13 meV per atom in nine of ten, but about one magnetic run in fifty ended in another state."}, "notes": ["The hull is built from a list of measured and predicted phases of these elements, in the same method. Most of those were relaxed by a learned potential and then loosely by DFT, which in a few left the potential's cell as it was.", "The formation energy leaves out zero-point energy, which matters with so much hydrogen, and in our tests those of compounds rich in N–H bonds lay 0.06 to 0.19 eV per atom below their measured enthalpies.", "The cohesive energy is relative to free atoms, and not to free molecules.", "An organic compound can lie far above the hull and still keep, since its bonds change only over high barriers.", "The groups are judged by their atoms' distances, and leave out bonds to metals.", "A label such as C1 counts that element's sites, in the structure's order.", "The formation energy is relative to graphite, H₂ molecules, O₂ molecules and N₂ molecules.", "Our list of phases has no other structure of this formula, so none was compared.", "In a crystal of molecules, the gap in r²SCAN+rVV10 was typically 35 to 45% narrower than by G₀W₀ in our tests."], "caution": "Some of these results are doubtful; see the notes after them.", "values": {"formation_energy_eV_per_atom": -0.412, "energy_above_hull_meV_per_atom": 107, "cohesive_energy_eV_per_atom": 4.42, "band_gap_eV": 5.01, "gap_is_direct": false, "least_direct_gap_eV": 5.2, "density_g_per_cm3": 1.28, "volume_Å3_per_atom": 8.6, "magnetic_order": "none", "covalent_groups_of_non_metals_per_formula_unit": {"C9H18N2O4": 1}, "dimensions_of_bonding": 0, "is_polar": true, "nearest_neighbours_Å": {"H–O": 1.0, "H–N": 1.02, "C–H": 1.09, "C–O": 1.23}, "neighbours": {"C1 and C8": "1 H at 1.09 Å, 1 N at 1.45 to 1.48 Å and 2 C at 1.52 to 1.54 Å", "C2": "2 H at 1.09 Å (107° apart) and 2 C at 1.53 Å (C–C–C 115°)", "C3 and C9": "3 H at 1.09 Å and 1 C at 1.53 Å", "C4": "1 O at 1.23 Å, 1 N at 1.34 Å (O–C–N 124°) and 1 C at 1.52 Å", "C5": "2 O at 1.26 Å (126° apart) and 1 C at 1.54 Å", "C6": "1 H at 1.10 Å and 3 C at 1.53 Å", "C7": "2 H at 1.09 and 1.10 Å (108° apart), 1 O at 1.41 Å and 1 C at 1.53 Å (O–C–C 109°)", "H1, H2, H3, H4, H5, H7, H8, H9, H10, H13, H16, H17 and H18": "1 C at 1.09 to 1.10 Å", "H6": "1 N at 1.03 Å, facing 1 O at 2.01 Å (N–H···O 148°)", "H11 and H14": "1 N at 1.02 to 1.04 Å, facing 1 O at 1.80 to 1.90 Å (N–H···O 144 to 168°)", "H12": "1 O at 1.00 Å, facing 1 O at 1.59 Å (O–H···O 175°)", "H15": "1 N at 1.06 Å, facing 1 O at 1.62 Å (N–H···O 177°)", "O1, O2 and O3": "1 C at 1.23 to 1.26 Å", "O4": "1 H at 1.00 Å and 1 C at 1.41 Å", "N1": "1 H at 1.02 Å and 2 C at 1.34 and 1.45 Å (C–N–C 120°)", "N2": "3 H (1 at 1.03, 1 at 1.04 and 1 at 1.06 Å) and 1 C at 1.48 Å"}, "lowest_mixture_of_other_formulas": [{"formula": "NH3·H2O", "space_group": "Pbca", "share_of_atoms": 0.424, "formation_energy_eV_per_atom": -0.675}, {"formula": "C", "share_of_atoms": 0.242}, {"formula": "H2O", "space_group": "R-3", "share_of_atoms": 0.182, "formation_energy_eV_per_atom": -1.067, "structure_is_from": "the Materials Project"}, {"formula": "CH4", "space_group": "I-43m", "share_of_atoms": 0.151, "formation_energy_eV_per_atom": -0.258, "structure_is_from": "the Materials Project"}], "energy_above_that_mixture_meV_per_atom": 107}, "structure": {"cell": {"a": 5.348, "b": 6.16, "c": 17.328, "beta": 96.28}, "sites": [["C", "2a", 0.0269, -0.0044, 0.2445], ["C", "2a", 0.0814, 0.6818, 0.8071], ["C", "2a", 0.0611, 0.5, 0.9366], ["C", "2a", 0.1214, 0.2002, 0.6813], ["C", "2a", 0.2033, 0.0903, 0.3122], ["C", "2a", 0.2308, 0.6107, 0.8832], ["C", "2a", 0.2708, 0.2768, 0.5542], ["C", "2a", 0.3206, 0.1417, 0.6287], ["C", "2a", 0.3614, 0.8078, 0.9228], ["H", "2a", -0.0146, 0.346, 0.913], ["H", "2a", 0.0981, 0.1049, 0.0542], ["H", "2a", 0.0748, 0.2858, 0.1801], ["H", "2a", 0.0717, 0.2602, 0.5316], ["H", "2a", 0.1413, 0.8886, 0.2123], ["H", "2a", 0.1131, 0.8578, 0.6088], ["H", "2a", 0.2017, 0.7805, 0.7738], ["H", "2a", 0.1636, 0.4661, 0.9933], ["H", "2a", 0.224, 0.9326, 0.9337], ["H", "2a", 0.3064, 0.4474, 0.5686], ["H", "2a", 0.3383, 0.455, 0.7222], ["H", "2a", 0.3175, 0.1661, 0.4507], ["H", "2a", 0.3764, 0.4953, 0.8698], ["H", "2a", 0.3601, 0.882, 0.5547], ["H", "2a", 0.4113, 0.8094, 0.6474], ["H", "2a", 0.4946, 0.8797, 0.8866], ["H", "2a", 0.4635, 0.7635, 0.9787], ["H", "2a", 0.5124, 0.1698, 0.6554], ["O", "2a", 0.0796, 0.6008, 0.3239], ["O", "2a", 0.1225, 0.1106, 0.3771], ["O", "2a", 0.4187, 0.145, 0.2959], ["O", "2a", 0.4277, 0.2033, 0.4994], ["N", "2a", 0.1751, 0.3723, 0.7274], ["N", "2a", 0.2964, 0.9093, 0.6082]], "relaxed_in": "r²SCAN+rVV10", "before_relaxation": {"source": "a measured one from the Crystallography Open Database", "space_group": "P2_1", "cell": {"a": 5.329, "b": 6.37, "c": 18.126, "beta": 95.81}, "sites": [["C", "2a", 0.0331, 0, 0.2544], ["C", "2a", 0.0703, 0.6649, 0.8019], ["C", "2a", 0.0822, 0.4355, 0.914], ["C", "2a", 0.1231, 0.2171, 0.6745], ["C", "2a", 0.2014, 0.1068, 0.3172], ["C", "2a", 0.2314, 0.5755, 0.8695], ["C", "2a", 0.2634, 0.2802, 0.5511], ["C", "2a", 0.3235, 0.1585, 0.6234], ["C", "2a", 0.344, 0.7549, 0.9162], ["H", "2a", 0.025, 0.3159, 0.8848], ["H", "2a", 0.0606, 0.0108, 0.0713], ["H", "2a", 0.0703, 0.2413, 0.181], ["H", "2a", 0.0879, 0.2596, 0.5326], ["H", "2a", 0.1353, 0.8995, 0.2295], ["H", "2a", 0.142, 0.8925, 0.6083], ["H", "2a", 0.1713, 0.7643, 0.7772], ["H", "2a", 0.186, 0.3893, 0.9574], ["H", "2a", 0.2112, 0.8348, 0.9348], ["H", "2a", 0.2909, 0.429, 0.5599], ["H", "2a", 0.317, 0.4505, 0.7126], ["H", "2a", 0.323, 0.1805, 0.4585], ["H", "2a", 0.3693, 0.4936, 0.8519], ["H", "2a", 0.369, 0.9035, 0.5644], ["H", "2a", 0.412, 0.8545, 0.6408], ["H", "2a", 0.4388, 0.8438, 0.8864], ["H", "2a", 0.4534, 0.7002, 0.957], ["H", "2a", 0.4923, 0.1945, 0.6465], ["O", "2a", 0.0731, 0.6157, 0.3282], ["O", "2a", 0.114, 0.1359, 0.3782], ["O", "2a", 0.4171, 0.1611, 0.3022], ["O", "2a", 0.4211, 0.208, 0.4981], ["N", "2a", 0.1723, 0.3871, 0.7161], ["N", "2a", 0.3053, 0.931, 0.6076]]}}, "measured": ["Measured at an unlisted temperature: a = 5.329 Å, b = 6.370 Å, c = 18.126 Å and β = 95.81° (Acta Crystallographica C, 2001; COD 2011762). The relaxed volume is 7.3% smaller. In the measured cell, the relaxed fractional coordinates put the farthest atom 0.80 Å from its measured place."], "notes_on_the_results": {"notes": ["DFT reaches this structure both by itself and after a learned potential has taken the relaxation's first steps. No distortion of lower symmetry was looked for, except any that an order of spins or orbitals brings, so the crystal may be unstable against one.", "The crystal's relaxation moved far from the starting structure.", "Its volume ends 7% smaller than in the measured structure from which it began. The calculation leaves out thermal and zero-point expansion.", "The strongest bonds, judged by their lengths, form separate C₉H₁₈O₄N₂ groups, and the shortest contact between those is H–O at 1.59 Å. Between atoms other than H it is O–O at 2.59 Å.", "No moments survive from a start with parallel spins.", "The band gap is indirect, from the zone-boundary point k = (0, 0.5, 0.5) to the zone-boundary point k = (0.5, 0, −0.5). The least direct gap lies at the zone-boundary point k = (0.5, 0, −0.5). Here k is in the reciprocal axes of the conventional cell."]}, "run_times": {"relaxation_and_ground_state": ["The learned potential PET-MAD, first guess at the structure, which DFT may not use (66 atoms): 44 s on 4 vCPUs (AMD EPYC).", "r²SCAN+rVV10 single point, 2 runs (66 atoms, 16 k-points, spin-polarised): 16 to 18 s each on 16 vCPUs (Intel Xeon).", "r²SCAN+rVV10 relaxation, 4 runs (66 atoms): from 23 s (12 k-points, 8 steps) to 58 s (16 k-points, 16 steps) on 16 vCPUs (Intel Xeon), summing to 2.5 min.", "r²SCAN+rVV10 single point with band energies, 3 runs (66 atoms, 18 k-points): from 21 s (bands at 36 k-points) to 29 s (bands at 58 k-points) on 16 vCPUs (Intel Xeon), summing to 77 s.", "Together these used 73 vCPU-minutes."]}}